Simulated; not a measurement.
{"formula": "Cs2SnI6", "space_group": "Fm-3m", "property": "the phonon spectrum, its stability, and the vibrational entropy and zero-point energy", "method": {"name": "harmonic phonons, starting from the crystal as relaxed in r²SCAN+rVV10", "program": "dft", "settings": {"functional": "r2SCAN"}, "run_in": "r²SCAN+rVV10", "by_quantity": ["standard entropy: r²SCAN+rVV10, harmonic, at 298 K", "heat capacity: r²SCAN+rVV10, harmonic, at constant volume, at 298 K", "highest phonon at Γ without LO–TO splitting: r²SCAN+rVV10, harmonic"], "in_general": "Force constants come from frozen waves, after relaxing the crystal again if the functional is another, and the LO–TO splitting from Born charges. Anharmonicity is left out, so a structure that heat keeps stable can have imaginary modes. Soft modes depend strongly on the cell, and therefore on the functional. Nine in ten simple crystals' entropies lie within 6% of measured ones (76 tests; CRC Handbook; Robie and Hemingway, 1995). The DFT code gives the forces and Born charges. Our own scripts find the force constants and frequencies at the calculated wavevectors. phonopy interpolates between them, and the scripts sum over its modes."}, "notes": ["Dispersion: every mode's frequency in cm⁻¹ along three lines from Γ, in the reciprocal axes of the conventional cell, up to the wave that doubles the primitive cell. A point with * is interpolated."], "caution": "Some of these results are doubtful; see the notes after them.", "values": {"has_no_imaginary_phonon_by_r²SCAN+rVV10": true, "lowest_optical_phonon_at_Γ_(negative_if_imaginary)_by_r²SCAN+rVV10_in_cm⁻¹": 14, "highest_phonon_at_Γ_without_the_LO_shift_by_r²SCAN+rVV10_in_cm⁻¹": 162, "lowest_phonon_among_the_waves_that_double_the_cell_(negative_if_imaginary)_by_r²SCAN+rVV10_in_cm⁻¹": 17, "most_imaginary_phonon_(negative_or_0_if_there_is_none)_by_r²SCAN+rVV10_in_cm⁻¹": 0, "top_of_the_phonon_spectrum_by_r²SCAN+rVV10_in_cm⁻¹": 178, "mean_phonon_frequency_by_r²SCAN+rVV10_in_cm⁻¹": 69, "ratio_of_the_lowest_phonon_gap's_upper_edge_to_its_lower_(1_if_there_is_no_gap)_by_r²SCAN+rVV10": 1.16, "zero-point_energy_by_r²SCAN+rVV10_in_meV_per_atom": 12.9, "vibrational_entropy_at_298_K_by_r²SCAN+rVV10_in_J/(K·mol_of_atoms)": 56.8, "harmonic_heat_capacity_at_298_K_by_r²SCAN+rVV10_in_J/(K·mol_of_atoms)": 24.6}, "structure": {"cell": {"a": 11.613}, "sites": [["Cs", "8c", 0.25, 0.25, 0.25], ["Sn", "4a", 0, 0, 0], ["I", "24e", 0.2474, 0, 0]], "relaxed_in": "r²SCAN+rVV10", "starting_structure": "a measured one from the Crystallography Open Database"}, "notes_on_the_results": {"notes": ["Harmonic phonons with r²SCAN+rVV10, by frozen waves at 3 distinct wavevectors, interpolated by phonopy from a superlattice that is at least 16 Å across. The softest waves were calculated again with more k-points. With so small a gap the electrons are smeared by 0.15 eV, as a metal's are, which can put some of them across it. The band gap in r²SCAN+rVV10 is too small for Born charges, so the LO–TO splitting is left out near Γ, and the top of each band of modes may be too low.", "Stability: no mode is imaginary at the wavevectors that were calculated, and the interpolation finds none between them, though it can miss a weak instability to a uniform strain.", "At Γ the optical modes are at 14 (×3), 39 (×3), 45 (×3), 53 (×3), 77 (×3), 84 (×3), 94 (×2), 128 and 162 (×3) cm⁻¹. The whole spectrum's top is 178 cm⁻¹.", "On the zone's boundary, where a wave doubles the cell, the lowest mode at each point is 17 cm⁻¹ at X and 20 cm⁻¹ at L. The softest has 100% of its kinetic energy on I, and moves the atoms mostly across the wavevector. I moves furthest.", "Branches, with each element's share of their kinetic energy: 15 from 0 to 59 cm⁻¹ (58% I, 39% Cs); 6 from 68 to 88 cm⁻¹ (89% I); 2 from 94 to 116 cm⁻¹ (99% I); 1 from 124 to 128 cm⁻¹ (100% I); 3 from 154 to 178 cm⁻¹ (66% Sn, 34% I). The widest gap between them spans 26 cm⁻¹. The lowest gap runs from 59 to 68 cm⁻¹, and the frequency of its upper edge is 1.16 times that of its lower edge.", "The mean frequency is 69 cm⁻¹. By element it is 43 for Cs, 127 for Sn and 68 for I. At 298 K the root-mean-square displacement along one axis is 0.196 Å for Cs, 0.138 Å for Sn and 0.189 Å for I.", "The zero-point energy is 12.9 meV per atom, and the vibrational free energy, with it, is −98 meV per atom at 298 K, −306 at 600 K and −642 at 1000 K. At 298 K the entropy is 56.8 and the heat capacity at constant volume 24.6 J/(K·mol of atoms), which is 99% of 3R. These leave out anharmonicity and thermal expansion.", "Along (ζ, 0, 0), ζ = 0: 0 (×3), 14 (×3), 40 (×3), 45 (×3), 53 (×3), 77 (×3), 84 (×3), 94 (×2), 128, 162 (×3); ζ = 1/2*: 16, 20 (×2), 27 (×2), 28, 40 (×2), 41, 45 (×2), 50, 53, 54 (×2), 73 (×2), 77, 81, 83 (×2), 94, 105, 125, 162 (×2), 163; ζ = 1: 17, 31 (×2), 32 (×2), 41, 43 (×2), 43, 47 (×2), 50, 54, 56 (×2), 68 (×2), 76, 79, 80 (×2), 95, 116, 125, 161 (×2), 161.", "Along (ζ, ζ, 0), ζ = 0: as above; ζ = 1/2*: 18, 25, 27, 29, 29, 37, 39, 43, 43, 45, 46, 47, 53, 54, 59, 73, 73, 73, 76, 82, 84, 103, 103, 125, 154, 162, 171; ζ = 1: 17, 31 (×2), 32 (×2), 41, 43 (×2), 43, 47 (×2), 50, 54, 56 (×2), 68 (×2), 76, 79, 80 (×2), 95, 116, 125, 161 (×2), 161.", "Along (ζ, ζ, ζ), ζ = 0: as above; ζ = 1/4*: 13 (×2), 22 (×2), 22, 29, 40 (×2), 42, 45 (×2), 48, 50, 55 (×2), 75 (×3), 81 (×2), 86, 98 (×2), 126, 159 (×2), 171; ζ = 1/2: 20 (×2), 26 (×2), 29, 43 (×2), 43, 44 (×2), 45, 47, 49, 58 (×2), 73 (×2), 73, 77 (×2), 88, 103 (×2), 125, 155 (×2), 178."], "on_the_method": {"caveats": ["The band gap in r²SCAN+rVV10 is too small for Born charges, so the LO–TO splitting is left out near Γ, and the top of each band of modes may be too low."]}}, "run_times": {"this_calculation": ["r²SCAN+rVV10 single point, 2 runs (9 atoms): 20 s (6×6×6 k-mesh) and 26 s (8×8×8 k-mesh) on 4 vCPUs (Intel Xeon).", "r²SCAN+rVV10 single point, 18 runs: from 19 s (9 atoms, 6×6×6 k-mesh) to 5.0 min (18 atoms, 256 k-points) on 16 vCPUs, summing to 31 min.", "phonopy, phonon spectrum and thermal properties from given force constants (9 atoms): 1 s on 4 vCPUs (Intel Xeon).", "phonopy, phonon dispersion from given force constants (9 atoms): 2 s on 4 vCPUs (Intel Xeon).", "Together these used 8.2 vCPU-hours."]}}